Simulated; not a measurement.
{"formula": "Gd3SbO7", "space_group": "Cmcm", "property": "effective masses", "method": {"name": "r²SCAN without spin–orbit coupling or phonons, as the bare bands' conductivity masses, averaged over each edge's carriers at 300 K", "program": "The DFT code and BoltzTraP2 26.3.1", "known_error": "We have no test on magnets, whose masses depend strongly on the functional."}, "notes": ["A carrier's mass is the harmonic mean over directions.", "The distance to the next band is the least at one k-point, among the states within 0.1 eV of the edge.", "The moments are held in their order, which a real crystal may have lost at 300 K. Another order, even of nearly the same energy, can halve or double a heavy mass.", "Coordinates of k are in the reciprocal axes of the conventional cell.", "The remaining notes are on the crystal's structure and ground state.", "The gap in r²SCAN is typically 20 to 30% too narrow, by our tests.", "r²SCAN can choose the wrong magnetic order, or give one to a crystal that really has none."], "caution": "The crystal's structure or ground state is in some doubt; see the notes after the results.", "values": {"electron_mass_mₑ": 0.62, "electron_masses_by_direction_mₑ": {"along a": 0.61, "along b": 0.61, "along c": 0.63}, "electron_density_of_states_mass_mₑ": 0.59, "effective_density_of_conduction_states_at_300_K_per_cm3": 1.1e+19, "conduction_bottom_at": "Γ", "distance_to_the_next_conduction_band_of_its_spin_eV": 0.65, "hole_mass_mₑ": 1.8, "hole_masses_by_direction_mₑ": {"along a": 0.87, "along b": 3.5, "along c": 4.5}, "hole_density_of_states_mass_mₑ": 2.2, "effective_density_of_valence_states_at_300_K_per_cm3": 8.4e+19, "valence_top_at": "zone-boundary point k = (0, 1, 0)", "distance_to_the_next_valence_band_of_its_spin_eV": 0.06}, "structure": {"cell": {"a": 7.505, "b": 10.64, "c": 7.556}, "sites": [["Gd", "4a", 0, 0, 0], ["Gd", "8g", 0.2343, 0.2659, 0.25], ["Sb", "4b", 0, 0.5, 0], ["O", "4c", 0, 0.1364, 0.25], ["O", "4c", 0, 0.4351, 0.25], ["O", "4c", 0, 0.8706, 0.25], ["O", "16h", 0.1939, 0.3765, 0.5296]], "relaxed_in": "r²SCAN", "starting_structure": "a calculated one from the Materials Project"}, "ground_state": {"method": "r²SCAN", "program": "dft", "energy_above_hull_meV_per_atom": 0, "magnetic_order": "antiferromagnetic", "kind_of_order_is_decided_in_this_method": false}, "notes_on_the_results": {"notes": ["The remaining notes are on the crystal's structure and ground state.", "The magnetic order is undecided, since the lowest states are too close to rank with confidence."]}, "run_times": {"this_property": ["r²SCAN single point with band energies, 5 runs (22 atoms, 128 k-points, spin-polarised): from 55 s (bands at 59 k-points) to 2.7 min (bands at 254 k-points) on 16 vCPUs (AMD EPYC), summing to 9.7 min.", "BoltzTraP2, band interpolation and Boltzmann transport (22 atoms, 10 bands, 574 irreducible k-points): 7 s on 4 vCPUs (Intel Xeon).", "Together these used 2.6 vCPU-hours."]}}